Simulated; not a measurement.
{"formula": "AgInSnSe4", "space_group": "I-4", "property": "Mössbauer parameters", "of": {"nucleus": "119Sn"}, "method": {"name": "r²SCAN+rVV10", "program": "dft", "known_error": "In our tests its isomer shifts missed 27 measured ones by 0.12 mm/s on average, and its splittings were typically a quarter off, and too large for tin(II)."}, "notes": ["The parameters are for atoms at rest. Velocities are for the γ ray of 23.87 keV. The splitting has the sign of eQVzz, for the excited level's tabulated quadrupole moment Q of −132 mb (Stone, IAEA, INDC(NDS)-0833, 2021).", "The isomer shift is against CaSnO₃ or SnO₂, from the density at the nucleus by a straight line that is fitted to the measured shifts of 27 sites. How well it ranks similar crystals hasn't been tested.", "Spin–orbit coupling is left out, which can move the gradients at and beside In and Sn. In our tests it moved some heavy elements' by next to nothing, and Bi's in Bi₂Se₃ by over half.", "The remaining notes are on the crystal's structure and ground state.", "r²SCAN+rVV10 puts Cu's and Ag's filled d levels too high, so such a compound's gap is typically 0.6 to 1.1 eV too narrow, and can close."], "structure": {"cell": {"a": 5.866, "c": 11.311}, "sites": [["Ag", "2a", 0, 0, 0], ["In", "2c", 0, 0.5, 0.25], ["Sn", "2b", 0, 0, 0.5], ["Se", "8g", 0.218, 0.2672, 0.6374]], "relaxed_in": "r²SCAN+rVV10", "starting_structure": "a calculated one from the Materials Project"}, "values": {"sites": {"Sn": {"isomer_shift_mm_per_s": 1.64, "quadrupole_splitting_mm_per_s": 0.17, "Vzz_1e21_V_per_m2": -2.0, "asymmetry": 0, "Vzz_axis": "along c"}}}, "ground_state": {"method": "r²SCAN+rVV10", "program": "dft", "energy_above_hull_meV_per_atom": 6, "magnetic_order": "none"}, "notes_on_the_results": {"notes": ["By Löwdin's projections, Sn's valence shell holds 1.27 s and 2.05 p electrons, of which the p orbital along the axis of Vzz holds 0.69 electrons, and the two across it 0.68 each on average. These counts move charge from anions to cations, so they compare only between sites with like neighbours, and to about 0.03 electron. In our tests an imbalance of under 0.2 electron followed the gradient poorly. In a few test crystals an s electron was worth about +3.6 mm/s of shift, and a p electron −0.4."]}, "run_times": {"this_property": ["r²SCAN+rVV10 single point with electric field gradients (7 atoms, 200 k-points): 20 s on 4 vCPUs (AMD EPYC).", "r²SCAN+rVV10 single point (7 atoms, 200 k-points): 26 s on 4 vCPUs (AMD EPYC).", "Together these used 3.1 vCPU-minutes."]}}